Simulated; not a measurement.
{"formula": "GaBO3", "space_group": "R-3c", "property": "the band gap as a Kohn–Sham gap plus an explicit derivative discontinuity", "method": {"name": "the GLLB-SC potential, starting from the crystal as relaxed in r²SCAN", "program": "GPAW 26.7.0", "run_in": "GLLB-SC", "in_general": "Kuisma and colleagues' potential (2010) models exact exchange, and jumps when an electron is added. It runs self-consistently on the ground state's structure, in any antiferromagnetic order, without spin–orbit coupling. Against measured gaps (Tran and Blaha's list, 2017), at measured cells, ours err by 0.35 eV without bias for 29 common s–p semiconductors. They average 0.8 eV too high for 19 wide-gap insulators, and 0.9 too low for four copper(I) compounds. GPAW gives the levels and the discontinuity, and our own scripts find the band edges. Any check in JDFTx uses pseudopotentials from an atomic solver of our own, since it can't read GPAW's files."}, "values": {"band_gap_in_GLLB-SC_in_eV": 6.83, "excess_of_the_least_direct_gap_over_the_band_gap_in_GLLB-SC_in_eV": 0}, "structure": {"cell": {"a": 4.572, "c": 14.198}, "sites": [["Ga", "6b", 0, 0, 0], ["B", "6a", 0, 0, 0.25], ["O", "18e", 0.301, 0, 0.25]], "relaxed_in": "r²SCAN", "starting_structure": "a measured one from the Crystallography Open Database"}, "notes_on_the_results": {"notes": ["Band gap in GLLB-SC, by GPAW, on the structure that r²SCAN gave: 6.83 eV, direct, at Γ.", "The Kohn–Sham levels lie 5.25 eV apart, and the derivative discontinuity raises the empty ones by 1.58 eV.", "Band gap in r²SCAN itself, by our DFT code in the ground state: 5.03 eV, direct, at Γ."]}, "run_times": {"this_calculation": ["GPAW, GLLB-SC ground state and band-edge search (10 atoms, 100 k-points): 72 s on 16 vCPUs (AMD EPYC)."]}}